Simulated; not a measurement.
{"material": "amorphous SiO₂/largely crystalline HfO₂ with an oxide layer of 50% Pr and 50% Zr", "family": "dipole layers between amorphous silica and largely crystalline hafnia", "design": {"dopant": "Zr", "codopant": "Pr", "share": 50}, "added_cations_1e14_per_cm2": {"Pr": 3.63, "Zr": 3.63}, "method": "Learned potentials made this structure. NEP89 quenched the two films, and PET-MAD relaxed them, and then, with every mass set to 25 u, melted the middle of the stack at 5000 K, held it at 3200 K for 4.5 ps, cooled it to 1400 K in 9 ps and then to 100 K, and relaxed it. r²SCAN in our DFT code at 500 eV (PAW, Γ point, dipole correction) then relaxed it for up to 12 steps, towards 0.12 eV/Å. Atoms tagged 0 stayed where the potentials put them, and those tagged 2 moved as one body. The undoped stacks' and crystalline oxides' values were calculated beforehand in our DFT code, with the same PAW files. A threshold shift is the vacuum step of a blank, which is the same stack with a layer of HfO₂, less this stack's. The learned potential is poor for open 4f shells, so it melted La in place of Pr, and only the DFT relaxation tells the two apart. There Pr is trivalent, with its 4f electrons held in the core, so their levels are left out of the gap.", "check_against_measurements": "This method missed its check: for six elements, differences between mean shifts were 0.32 V off, where 0.25 was allowed and predicting no change gives 0.44. That supports a large change's direction, and not its size. The other quantities are unchecked. No measured shift was compared for Pr. No measured shift was compared for Zr.", "limits": "There is no silicon channel, gate metal or fixed charge, and the layer was put at the interface by hand. The potentials have no explicit long-range electrostatics. PET-MAD's energies favour large dipoles more than r²SCAN's do, so it probably exaggerates differences between layers. The slab's free faces can set its gap. The melt's height is fixed by an assumed volume for each oxide, which the added thickness mostly repeats.", "note": "This is one small glass. Its step scatters from glass to glass by 0.6 to 1.2 V, depending on the layer, so only the mean of many is a prediction. A state's shares are as our DFT code divides it among the atoms, and another division would give other shares.", "caution": "Some of these results are doubtful; see the notes after them.", "zero_of_the_shifts": "The blank only adds HfO₂ to HfO₂, which should shift nothing, yet its vacuum step lies 0.26 ± 0.05 V from that of the stack with no layer, for an unknown cause. So the zero of these shifts is unsure by about that much, and those from the blank were mostly more negative than the measured ones.", "threshold_shift_of_all_cells_V": {"mean": -0.477, "standard_error": 0.066, "cells": 127, "mean_from_the_stack_with_no_layer": -0.214}, "r2SCAN": {"vacuum_step_hafnia_less_silica_eV": -1.4, "slab_gap_eV": 4.074, "highest_filled_state_shares": {"O": 0.95, "Si": 0.0, "Hf": 0.02, "Pr": 0.02, "Zr": 0.01}, "lowest_empty_state_shares": {"O": 0.39, "Si": 0.0, "Hf": 0.35, "Pr": 0.01, "Zr": 0.24}, "threshold_shift_V": 0.297, "largest_force_left_eV_per_angstrom": 0.11, "dopants": {"Pr": {"effective_coordination_number": 5.29, "oxygen_bond_angstrom": 2.417, "share_of_its_oxygens_on_Si": 0.53, "share_of_its_oxygens_on_Hf": 0.41}, "Zr": {"effective_coordination_number": 5.55, "oxygen_bond_angstrom": 2.093, "share_of_its_oxygens_on_Si": 0.4, "share_of_its_oxygens_on_Hf": 0.45}}, "Si_O_Si_bridges": 41, "oxygens_on_one_Si": 14, "O_O_bonds": 0}, "structure_from_the_learned_potentials": {"cell_angstrom": [10.5, 10.5, 29.0], "elements": "O Si O Si O O Si Si O Si O Si O O O O Si O O O O Si Si O O O Si O O O O O Si O O O O Si O O O O Si O O Si Si Si O O O Si O O Si O O O O O O Si Si O O O O O Si Si Si Si O O O O O Hf O Hf O Hf O O O O Hf O O O Hf O O O Hf Hf O O O O O Hf O O O Hf O O O O O Hf Hf Hf Hf Hf Hf O O Hf O O O O Hf Hf O Hf O O Hf O Hf O O O O Hf Hf Hf O O O O O Pr O Zr O Zr O O O O O O Zr O O O Zr O Pr O Pr Pr", "tags": "1100011110000011101010000110011010101000100101000000110010011111111111001212111211112212122112111112212212221221121221222122121222221111221212111111111111111111111111", "positions_angstrom": [[9.335, 1.18, 15.988], [8.094, 4.881, 11.552], [5.775, 4.204, 5.45], [0.482, 7.724, 6.093], [7.397, 4.171, 7.46], [2.827, 3.574, 9.822], [5.942, 0.77, 10.137], [1.856, 8.989, 12.204], [7.368, 4.714, 13.016], [7.151, 4.893, 6.013], [1.87, 5.605, 8.329], [2.647, 4.184, 8.339], [4.549, 8.046, 6.351], [10.038, 4.964, 7.325], [6.584, 2.153, 9.465], [9.042, 6.19, 11.907], [6.263, 6.579, 9.816], [0.224, 9.252, 5.549], [7.502, 7.678, 9.661], [6.677, 8.81, 7.464], [7.061, 5.235, 10.349], [1.114, 0.074, 6.001], [10.056, 5.0, 5.693], [2.691, 8.866, 8.254], [0.391, 0.531, 7.37], [0.579, 7.976, 11.852], [2.207, 2.246, 10.522], [0.072, 7.45, 7.669], [1.223, 1.496, 5.22], [10.445, 6.092, 9.9], [1.352, 10.262, 13.057], [8.544, 4.627, 5.189], [3.045, 10.038, 9.427], [0.797, 4.043, 5.213], [3.771, 1.774, 14.345], [3.434, 2.932, 5.504], [7.098, 10.15, 9.904], [5.918, 7.465, 6.982], [4.088, 4.281, 7.603], [10.306, 6.548, 5.211], [3.062, 2.014, 11.901], [8.363, 1.619, 7.555], [0.286, 5.98, 8.349], [0.744, 2.614, 11.056], [2.669, 10.062, 6.055], [8.074, 4.919, 14.506], [9.507, 0.617, 8.177], [7.537, 9.067, 8.81], [5.611, 6.534, 8.274], [2.092, 7.518, 6.041], [8.942, 9.605, 8.282], [4.738, 3.371, 6.407], [8.851, 3.504, 11.126], [9.628, 1.226, 9.699], [7.131, 2.637, 7.944], [1.788, 3.089, 7.467], [1.08, 5.463, 12.301], [5.706, 2.26, 7.177], [6.842, 6.506, 6.045], [9.376, 1.182, 12.386], [4.604, 0.065, 9.43], [9.71, 2.099, 11.085], [6.23, 7.401, 15.366], [5.164, 6.895, 10.934], [7.359, 6.226, 15.182], [2.536, 9.32, 10.764], [5.815, 0.754, 11.74], [2.246, 0.98, 9.501], [2.846, 2.683, 13.374], [0.103, 6.436, 11.489], [1.808, 2.898, 5.829], [3.081, 8.616, 6.689], [1.99, 0.151, 20.151], [1.972, 8.973, 23.807], [8.913, 0.187, 20.146], [5.473, 8.971, 23.803], [3.803, 5.433, 18.061], [0.161, 6.795, 19.687], [5.701, 7.938, 19.4], [3.724, 2.574, 23.369], [5.452, 2.68, 19.657], [3.631, 1.586, 19.747], [7.138, 0.19, 17.804], [3.427, 2.818, 17.972], [3.726, 4.043, 21.978], [7.225, 4.042, 21.987], [5.52, 3.899, 18.118], [1.982, 6.53, 23.751], [0.167, 2.881, 18.14], [0.222, 4.046, 21.99], [7.222, 2.569, 23.374], [7.788, 3.585, 15.348], [5.535, 0.127, 20.005], [8.972, 6.529, 23.758], [3.843, 6.762, 19.624], [0.169, 1.405, 19.67], [3.646, 0.216, 18.216], [1.21, 7.955, 17.106], [2.048, 5.42, 20.064], [1.976, 3.722, 23.799], [7.227, 1.317, 21.787], [5.442, 9.482, 17.978], [3.731, 6.572, 21.793], [0.215, 1.32, 21.792], [2.154, 6.597, 14.554], [5.476, 5.161, 22.275], [0.22, 9.292, 21.993], [7.226, 6.57, 21.796], [6.644, 8.256, 16.704], [3.721, 9.292, 21.986], [8.971, 3.721, 23.807], [9.002, 4.037, 18.617], [1.825, 4.124, 18.424], [3.724, 7.823, 23.38], [1.994, 9.374, 18.358], [0.222, 7.825, 23.387], [8.973, 5.162, 22.283], [3.715, 8.11, 17.889], [5.474, 1.278, 23.739], [7.223, 7.822, 23.383], [3.722, 1.317, 21.787], [0.255, 10.393, 18.262], [7.225, 9.289, 21.989], [5.474, 6.528, 23.753], [7.406, 1.774, 16.005], [0.221, 2.574, 23.377], [7.494, 2.736, 18.021], [5.474, 10.405, 22.27], [0.225, 6.572, 21.801], [8.971, 8.973, 23.811], [1.971, 10.409, 22.276], [5.47, 3.72, 23.8], [7.236, 6.656, 19.661], [1.843, 0.543, 15.999], [1.913, 2.672, 19.952], [8.959, 5.412, 20.206], [1.971, 1.282, 23.744], [8.971, 10.409, 22.277], [7.292, 1.332, 19.633], [1.976, 5.162, 22.277], [0.113, 5.409, 18.288], [8.969, 1.279, 23.75], [5.45, 2.641, 16.523], [5.431, 5.475, 20.143], [3.191, 8.443, 12.98], [4.792, 10.262, 13.552], [4.722, 6.74, 15.477], [1.158, 4.874, 14.291], [6.985, 0.57, 14.462], [3.694, 1.409, 16.375], [7.19, 5.24, 18.217], [3.192, 4.249, 13.495], [8.953, 7.742, 19.086], [1.301, 2.658, 14.001], [8.973, 2.685, 20.051], [9.69, 5.108, 14.51], [2.773, 6.69, 16.418], [6.188, 8.261, 13.963], [4.81, 10.295, 16.081], [1.892, 7.934, 19.766], [0.401, 0.715, 14.641], [9.674, 9.52, 14.651], [9.134, 9.294, 16.995], [1.887, 4.806, 16.374], [8.198, 9.807, 12.968], [4.194, 6.395, 12.952]]}, "structure_after_r2SCAN": {"cell_angstrom": [10.5, 10.5, 29.0], "elements": "O Si O Si O O Si Si O Si O Si O O O O Si O O O O Si Si O O O Si O O O O O Si O O O O Si O O O O Si O O Si Si Si O O O Si O O Si O O O O O O Si Si O O O O O Si Si Si Si O O O O O Hf O Hf O Hf O O O O Hf O O O Hf O O O Hf Hf O O O O O Hf O O O Hf O O O O O Hf Hf Hf Hf Hf Hf O O Hf O O O O Hf Hf O Hf O O Hf O Hf O O O O Hf Hf Hf O O O O O Pr O Zr O Zr O O O O O O Zr O O O Zr O Pr O Pr Pr", "tags": "1100011110000011101010000110011010101000100101000000110010011111111111001212111211112212122112111112212212221221121221222122121222221111221212111111111111111111111111", "positions_angstrom": [[9.067, 0.982, 15.726], [8.028, 4.813, 11.461], [5.775, 4.204, 5.45], [0.482, 7.724, 6.093], [7.397, 4.171, 7.46], [2.839, 3.553, 9.803], [5.917, 0.77, 10.103], [1.784, 8.877, 12.073], [7.205, 4.588, 12.856], [7.151, 4.893, 6.013], [1.87, 5.605, 8.329], [2.647, 4.184, 8.339], [4.549, 8.046, 6.351], [10.038, 4.964, 7.325], [6.576, 2.152, 9.46], [8.949, 6.125, 11.871], [6.272, 6.562, 9.792], [0.224, 9.252, 5.549], [7.497, 7.689, 9.674], [6.677, 8.81, 7.464], [7.062, 5.185, 10.218], [1.114, 0.074, 6.001], [10.056, 5.0, 5.693], [2.691, 8.866, 8.254], [0.391, 0.531, 7.37], [0.524, 7.897, 11.652], [2.177, 2.19, 10.386], [0.072, 7.45, 7.669], [1.223, 1.496, 5.22], [10.284, 6.003, 9.836], [1.301, 10.143, 12.924], [8.544, 4.627, 5.189], [3.042, 10.051, 9.37], [0.797, 4.043, 5.213], [3.67, 1.59, 14.12], [3.434, 2.932, 5.504], [7.094, 10.156, 9.894], [5.918, 7.465, 6.982], [4.088, 4.281, 7.603], [10.306, 6.548, 5.211], [3.029, 1.816, 11.717], [8.363, 1.619, 7.555], [0.286, 5.98, 8.349], [0.73, 2.589, 10.936], [2.669, 10.062, 6.055], [7.932, 4.754, 14.34], [9.507, 0.617, 8.177], [7.537, 9.067, 8.81], [5.611, 6.534, 8.274], [2.092, 7.518, 6.041], [8.942, 9.605, 8.282], [4.738, 3.371, 6.407], [8.826, 3.448, 11.073], [9.595, 1.159, 9.714], [7.131, 2.637, 7.944], [1.788, 3.089, 7.467], [0.991, 5.345, 12.107], [5.706, 2.26, 7.177], [6.842, 6.506, 6.045], [9.396, 1.159, 12.382], [4.601, 0.078, 9.37], [9.706, 2.069, 11.064], [6.104, 7.228, 15.097], [5.18, 6.867, 10.902], [7.303, 6.118, 14.98], [2.553, 9.369, 10.725], [5.805, 0.677, 11.697], [2.221, 0.968, 9.325], [2.759, 2.506, 13.168], [-0.004, 6.364, 11.403], [1.808, 2.898, 5.829], [3.081, 8.616, 6.689], [1.716, -0.085, 19.773], [1.708, 8.715, 23.414], [8.645, -0.053, 19.763], [5.209, 8.713, 23.41], [3.594, 5.245, 17.706], [-0.084, 6.57, 19.28], [5.435, 7.694, 19.076], [3.459, 2.316, 22.977], [5.174, 2.429, 19.327], [3.34, 1.392, 19.393], [6.891, 0.017, 17.438], [3.162, 2.63, 17.654], [3.462, 3.785, 21.586], [6.961, 3.784, 21.595], [5.258, 3.702, 17.816], [1.717, 6.272, 23.359], [-0.105, 2.638, 17.769], [-0.042, 3.788, 21.598], [6.958, 2.311, 22.981], [7.578, 3.452, 15.199], [5.306, -0.14, 19.628], [8.708, 6.271, 23.366], [3.612, 6.545, 19.27], [-0.112, 1.156, 19.282], [3.396, 0.003, 17.903], [0.986, 7.676, 16.799], [1.773, 5.182, 19.671], [1.712, 3.464, 23.406], [6.963, 1.059, 21.395], [5.196, 9.277, 17.679], [3.467, 6.313, 21.4], [-0.049, 1.062, 21.4], [2.034, 6.387, 14.286], [5.211, 4.902, 21.883], [-0.044, 9.034, 21.601], [6.962, 6.312, 21.404], [6.459, 8.073, 16.452], [3.457, 9.033, 21.594], [8.707, 3.462, 23.414], [8.735, 3.81, 18.244], [1.525, 3.883, 18.066], [3.46, 7.564, 22.987], [1.737, 9.152, 18.005], [-0.042, 7.567, 22.994], [8.709, 4.903, 21.89], [3.489, 7.926, 17.553], [5.21, 1.019, 23.346], [6.959, 7.564, 22.991], [3.458, 1.058, 21.395], [-0.013, 10.132, 17.899], [6.961, 9.031, 21.596], [5.21, 6.269, 23.36], [7.137, 1.592, 15.746], [-0.043, 2.315, 22.984], [7.196, 2.54, 17.73], [5.21, 10.147, 21.877], [-0.039, 6.314, 21.409], [8.707, 8.715, 23.418], [1.707, 10.151, 21.883], [5.206, 3.461, 23.407], [7.009, 6.445, 19.266], [1.587, 0.427, 15.72], [1.617, 2.439, 19.603], [8.703, 5.184, 19.817], [1.707, 1.023, 23.351], [8.707, 10.151, 21.884], [7.028, 1.116, 19.276], [1.712, 4.904, 21.884], [-0.165, 5.171, 17.894], [8.705, 1.02, 23.358], [5.195, 2.432, 16.233], [5.18, 5.21, 19.76], [3.067, 8.245, 12.841], [4.576, 10.056, 13.366], [4.618, 6.517, 15.179], [1.018, 4.652, 14.046], [6.743, 0.381, 14.234], [3.433, 1.194, 16.104], [6.934, 5.037, 17.842], [3.103, 4.066, 13.261], [8.703, 7.515, 18.686], [1.205, 2.497, 13.75], [8.723, 2.456, 19.684], [9.55, 4.848, 14.29], [2.599, 6.488, 16.133], [6.067, 8.109, 13.714], [4.541, 10.048, 15.782], [1.644, 7.707, 19.418], [0.122, 0.595, 14.336], [9.456, 9.385, 14.292], [8.839, 9.123, 16.594], [1.689, 4.589, 16.064], [7.909, 9.785, 12.637], [4.064, 6.19, 12.798]]}, "notes_on_the_results": {"known_limit": "Where our DFT code holds a lanthanide's 4f shell in the core, it uses pslibrary's PAW files with an added f projector. That projector was set by agreement with VASP, so a repeat in VASP isn't wholly independent. "}, "run_times": ["melt and quench of 2 cells with the learned potential PET-MAD, 64 runs (166 atoms): 2,256 to 5,454 s each on 4 vCPUs (AMD EPYC, Intel Xeon).", "r²SCAN relaxation in our DFT code, 128 runs (166 atoms): 138 to 1,035 s each on 16 vCPUs (AMD EPYC, Intel Xeon).", "HSE06 single point in our DFT code, 4 runs (166 atoms): 427 to 1,024 s each on 16 vCPUs (AMD EPYC, Intel Xeon)."]}